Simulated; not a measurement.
{"subject": "Diffusion of one Zn adatom on Co(0001)", "series": ["Adatoms on Co(0001), in which the adatom changes", "Zn adatoms on metals' close-packed faces, in which the substrate's metal changes"], "substrate": "The cell has Co₆₄ and one adatom, in 10.06 × 10.06 Å at 60°, and is 22.0 Å high. It was cut from the hcp crystal (a = 2.516 Å in RPBE, and r²SCAN+rVV10's c/a of 1.626), with close-packed rows along x, and its lowest 32 atoms are held. In RPBE the slab's moments of over 0.3 μB are all parallel. The clean slab was relaxed in each semilocal method, also from one random shake, which found nothing lower by over 0.02 eV. No other reconstruction was tried, whatever the real face does.", "method": {"RPBE": "Plane-wave PAW in the DFT code, with a cutoff of 420 eV (the middle of a smooth one), 3 × 3 k-points centred on Γ, Gaussian smearing of 0.15 eV extrapolated to zero, and a dipole correction. Spin is collinear, with a free moment. Each site and saddle is converged to 0.03 eV/Å on DFT's own forces, and each saddle's DFT curvature along its path is negative or nearly zero, unless a doubt says otherwise. Forces had an SCF tolerance of 1e-6 eV an atom, which is looser than the default. Each energy had the default, and the program's search for lower electronic states. In a magnetic slab that search keeps the order of the slab's moments.", "r²SCAN+rVV10": "Converged in the same way at its own lattice constant (-2.1%), with a cutoff of 510 eV. Its points began at RPBE's, and it had no search of its own for other sites or paths.", "search": "The learned potential PET-OMat-S v1.0.0, corrected to this case's 12 RPBE points, proposed the structures. From 6 unlike places it found 2 sites and traced 1 path between sites, and 5 exchanges with one surface atom, of which DFT followed the lowest if it came within about 0.6 eV of the hops. Every energy here is DFT's, but which sites a saddle joins, and the stability of each point in other directions, rest on that corrected potential. An exchange that DFT didn't follow can still end far below the adatom's lowest site.", "left_out": "The energies have no zero-point or thermal part, and no spin–orbit coupling. The cell is neutral, and the surface has no defects but those named."}, "known_errors": ["Against 87 measured barriers on flat faces, mostly of metals, r²SCAN+rVV10's median error is 26% (0.08 eV), more often too high than too low, which misses our mark of 20%. Between cases that share an adatom or a substrate and differ by over 0.1 eV, it has the right order in 169 of 186 pairs, with a mean error of 47% of the mean difference. The measurements have errors too, and those of different laboratories sometimes differ severalfold. On the 67 that all three have, the median errors are 25% in r²SCAN+rVV10, 26% in PBEsol and 19% in RPBE.", "Against 26 measured adsorption energies of metal atoms, nearly all on metals, r²SCAN+rVV10's median error is 26% (0.53 eV; always guessing the measured median gives 15%), and it binds too strongly in 21. That misses our mark of 10%.", "A harder search from other starts, begun on another potential, was made for 24 random cases of this sort. It changed none of 31 barriers by over 0.03 eV, and 2 more had a value in only one of the searches. Rearranged structures are only met by chance, and it met one over 0.1 eV below the usual search's lowest in 1 of those cases. In one its lowest site was 1.6 eV (20%) higher.", "In 15 random cases on flat metals, two more layers with a finer k-mesh and more vacuum changed barriers by a mean of 0.01 eV (2% of their mean size) and at most 0.03 eV, and adsorption energies by a mean of 0.04 eV (1% or less of their mean size) and at most 0.14 eV. In 1 case the larger cell gave no barrier. In one more the two cells' lowest sites were unlike structures, 2.8 eV apart.", "In 11 random cases on flat metals, a wider cell changed barriers by a mean of 0.01 eV (3% of their mean size) and at most 0.07 eV, and adsorption energies by a mean of 0.04 eV (1% of their mean size) and at most 0.11 eV. In one more the two cells' lowest sites were unlike structures, 1.1 eV apart."], "meanings": "An adsorption energy is from the clean slab and the free atom, and is negative where the atom binds. A barrier for hopping is the highest saddle on the lowest route that was found from the adatom's lowest site to a copy of it, less that site's energy. A structure counts as rearranged, and not as a site, if an atom of the slab has left its place, or if the adatom lies over 2 Å below where it would touch the slab from above (by covalent radii).", "energies_eV": {"barrier for hopping, in the easiest direction": {"RPBE": 0.048, "r²SCAN+rVV10": 0.076}, "adsorption energy": {"RPBE": -0.919, "r²SCAN+rVV10": -1.764}}, "rates_per_second": {"about": "At 25, 100, 250 and 400 °C, for crossing one copy of that saddle from the site that its barrier counts from, by transition-state theory with no tunnelling or recrossing. Every method takes RPBE's prefactors, which treat the adatom alone, on a held slab, as a quantum harmonic oscillator. The prefactors haven't been checked against measurements, and an error of 0.1 eV in a barrier changes a rate 49-fold at 25 °C and 5.6-fold at 400 °C.", "hopping, in the easiest direction": {"prefactor": "1.3e12, 1.3e12, 1.3e12, 1.3e12 (from vibrations of 1.7, 1.7 and 4.3 THz at the site, and 2.1 and 4.3 THz across the saddle)", "RPBE": "2.1e11, 3.0e11, 4.6e11, 5.8e11", "r²SCAN+rVV10": "6.9e10, 1.3e11, 2.5e11, 3.6e11"}}, "routes_in_RPBE": {"barrier for hopping, in the easiest direction": "Routes of this height span the whole plane. On the corrected potential one of them has 2 moves, of 1.4 and 1.5 Å, and advances by (-1.3, -2.2) Å."}, "sites_and_saddles_in_RPBE": {"lowest site": {"place": "an fcc hollow (above no atom of the second layer)", "nearest_neighbours_A": "3 Co at 2.51", "height_over_the_clean_slab's_outermost_atom_A": 2.05, "most_displaced_atom_of_the_slab": "Co, by 0.02 Å", "adatom's_Bader_charge_e": 0.16, "adatom's_Hirshfeld_moment_muB_along_the_top_layer's": 0.03, "change_in_the_work_function_eV": -0.47, "atoms_around_the_adatom_A": "Zn 0.00 0.00 0.00; Co -1.27 0.73 -2.04; Co 0.00 -1.47 -2.04; Co 1.28 0.73 -2.04; Co -2.50 -1.45 -2.04; Co 0.00 2.89 -2.04; Co 2.51 -1.45 -2.04"}, "saddle of the hop": {"energy_over_the_lowest_site_eV": 0.048, "place": "a bridge", "nearest_neighbours_A": "2 Co at 2.45, 1 Co at 2.91", "height_over_the_clean_slab's_outermost_atom_A": 2.07, "most_displaced_atom_of_the_slab": "Co, by 0.04 Å", "adatom's_Bader_charge_e": 0.17, "adatom's_Hirshfeld_moment_muB_along_the_top_layer's": 0.04, "change_in_the_work_function_eV": -0.48, "adatom's_rough_share_of_the_motion_along_the_path": 0.99, "atoms_around_the_adatom_A": "Zn 0.00 0.00 0.00; Co -0.71 -1.08 -2.08; Co 0.58 1.15 -2.08; Co 1.80 -1.04 -2.03; Co -1.93 1.12 -2.03; Co 0.56 -3.23 -2.06; Co 3.08 1.13 -2.06; Co -3.21 -1.05 -2.07; Co -0.69 3.31 -2.07; Co 0.57 -0.33 -4.04"}, "other site 1": {"energy_over_the_lowest_site_eV": 0.025, "place": "an hcp hollow (above an atom of the second layer)", "nearest_neighbours_A": "1 Co at 2.51, 2 Co at 2.52", "height_over_the_clean_slab's_outermost_atom_A": 2.05, "most_displaced_atom_of_the_slab": "Co, by 0.02 Å", "adatom's_Bader_charge_e": 0.17, "adatom's_Hirshfeld_moment_muB_along_the_top_layer's": 0.04, "change_in_the_work_function_eV": -0.48, "atoms_around_the_adatom_A": "Zn 0.00 0.00 0.00; Co 0.00 1.47 -2.04; Co 1.27 -0.74 -2.04; Co -1.27 -0.74 -2.04; Co 2.51 1.44 -2.04; Co -2.51 1.44 -2.04; Co 0.00 -2.90 -2.04; Co 0.00 0.00 -4.01"}}, "clean_surface": {"work_function_eV": {"RPBE": 4.75, "r²SCAN+rVV10": 5.11}, "top_layer's_d_band_centre_from_the_Fermi_level_eV": {"RPBE": {"Co": -1.36}}, "largest_Hirshfeld_moment_of_an_atom_muB": {"RPBE": 1.77, "r²SCAN+rVV10": 1.87}}, "free_atom": {"moment_muB": {"RPBE": 0.0, "r²SCAN+rVV10": 0.0}}, "run_times": ["r²SCAN+rVV10 relaxation of a bulk metal in the DFT code (2 atoms): 14 s on 8 vCPUs (AMD EPYC).", "r²SCAN+rVV10 relaxation of a clean slab (64 atoms): 1,000 s on 16 vCPUs (AMD EPYC).", "RPBE relaxation of a bulk metal in the DFT code (2 atoms): 13 s on 8 vCPUs (AMD EPYC).", "RPBE relaxation of a clean slab, 2 runs (64 atoms): 28 to 134 s each on 16 vCPUs (AMD EPYC).", "search for sites and paths on the learned potential PET-OMat-S v1.0.0 (65 atoms): 84 s on 8 vCPUs (Intel Xeon).", "RPBE single points that steer the search in the DFT code, 3 runs (65 atoms): 95 to 260 s each on 16 vCPUs (AMD EPYC, Intel Xeon).", "search for sites and paths on the learned potential PET-OMat-S v1.0.0, corrected to the DFT points so far, 2 runs (65 atoms): 82 to 240 s each on 8 vCPUs (AMD EPYC, Intel Xeon).", "RPBE points that settle a minimum, and its search for lower states, in the DFT code, 2 runs (65 atoms): 174 to 262 s each on 16 vCPUs (AMD EPYC).", "RPBE points that settle a saddle, and its search for lower states, in the DFT code (65 atoms): 332 s on 16 vCPUs (AMD EPYC).", "RPBE single point of a clean slab, with the search for lower states, in the DFT code (64 atoms): 142 s on 16 vCPUs (AMD EPYC).", "RPBE states of a free atom in the DFT code (1 atoms): 7 s on 8 vCPUs (AMD EPYC).", "RPBE single points for the adatom's vibrations in the DFT code, 2 runs (65 atoms): 278 to 432 s each on 16 vCPUs (Intel Xeon 6975P-C, Intel Xeon Platinum 8488C).", "r²SCAN+rVV10 single point of a clean slab, with the search for lower states, in the DFT code (64 atoms): 250 s on 16 vCPUs (AMD EPYC).", "r²SCAN+rVV10 states of a free atom in the DFT code (1 atoms): 29 s on 8 vCPUs (AMD EPYC).", "r²SCAN+rVV10 points that settle a minimum, and its search for lower states, in the DFT code, 2 runs (65 atoms): 722 to 1,399 s each on 16 vCPUs (Intel Xeon, Intel Xeon Platinum 8375C).", "r²SCAN+rVV10 points that settle a saddle, and its search for lower states, in the DFT code (65 atoms): 651 s on 16 vCPUs (Intel Xeon)."]}